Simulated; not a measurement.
{"material": "an amorphous solid of 64.5% SiO₂, 35.5% Na₂O by moles", "nominal_atomic_percent": {"Na": 23.67, "O": 54.83, "Si": 21.5}, "how_its_cells_were_made": "The learned potential PET-MAD-S 1.6 cooled 6 melts of about 102 atoms (starting temperature 3400 to 4300 K) at 75 to 96 K/ps, with its pressure corrected to DFT's, to 45% of their starting temperature, and then to 300 K in a few ps. VASP, in r²SCAN+rVV10 without spin, then relaxed each glass's atoms and volume at 0 K. Springs kept the hot anions from pairing. So fast a quench leaves more disorder than a real glass has, and the composition may really crystallise or unmix.", "cell": "Number 1 of 6. One cell's values scatter about the glass's.", "atoms_in_the_cell": {"Na": 24, "O": 56, "Si": 22}, "structure": {"method": "A learned potential's quench, last relaxed in r²SCAN+rVV10 by our DFT code.", "cubic_cell_side_angstrom": 11.3, "positions_angstrom": {"Na": [[9.75, 1.16, 7.54], [9.87, 6.89, 3.22], [9.43, 7.24, 6.63], [2.41, 10.84, 10.3], [5.47, 2.02, 5.8], [8.11, 9.17, 1.47], [6.09, 11.17, 7.31], [4.54, 3.66, 7.99], [2.73, 5.57, 6.53], [11.25, 2.1, 4.17], [0.61, 9.49, 7.55], [1.7, 3.15, 9.82], [1.95, 9.66, 2.69], [6.54, 0.04, 10.12], [10.3, 2.61, 9.93], [4.89, 2.38, 10.66], [4.11, 3.67, 2.17], [8.3, 1.65, 0.99], [0.89, 1.46, 1.53], [8.73, 9.99, 5.41], [2.97, 2.47, 4.65], [11.05, 4.69, 6.97], [6.09, 7.55, 8.03], [5.12, 10.87, 4.42]], "O": [[8.04, 6.19, 10.3], [3.66, 4.14, 10.24], [0.65, 3.74, 0.54], [1.14, 7.33, 0.93], [5.94, 2.69, 1.24], [5.73, 6.37, 5.45], [4.34, 6.07, 8.45], [0.59, 6.98, 7.18], [2.54, 5.37, 1.79], [9.77, 9.18, 3.2], [4.27, 4.13, 5.63], [7.5, 6.7, 3.48], [6.8, 3.9, 5.74], [2.73, 2.04, 7.92], [5.6, 8.47, 3.82], [1.39, 0.95, 6.26], [9.7, 10.19, 7.48], [8.29, 3.28, 7.82], [9.39, 0.39, 3.94], [9.16, 5.12, 6.05], [5.76, 4.73, 3.44], [10.08, 2.53, 2.04], [3.32, 7.88, 2.09], [6.36, 0.21, 1.95], [0.43, 11.16, 2.97], [10.54, 5.94, 9.24], [7.37, 5.13, 1.32], [9.01, 2.49, 5.44], [0.08, 0.84, 10.8], [7.06, 3.84, 10.14], [0.11, 2.65, 8.08], [7.2, 0.5, 5.43], [8.33, 1.57, 9.84], [9.48, 10.19, 10.15], [0.8, 8.0, 9.65], [5.46, 6.83, 1.86], [11.1, 5.0, 2.35], [6.02, 1.99, 8.55], [5.8, 9.15, 1.06], [10.03, 7.59, 11.25], [7.23, 9.85, 8.68], [1.82, 5.58, 9.12], [9.4, 4.26, 0.11], [7.48, 2.11, 3.29], [9.06, 8.01, 8.77], [4.17, 10.07, 2.5], [9.63, 11.0, 1.3], [1.43, 3.62, 6.01], [4.08, 0.34, 6.27], [3.39, 6.74, 10.92], [2.43, 10.59, 8.16], [1.84, 3.12, 2.84], [0.37, 9.71, 0.26], [4.46, 0.05, 0.02], [4.82, 1.76, 3.54], [7.53, 8.23, 5.76]], "Si": [[2.78, 0.47, 7.17], [3.44, 5.62, 9.68], [10.22, 10.7, 2.89], [10.43, 3.85, 1.3], [5.58, 4.78, 5.09], [9.4, 6.92, 9.88], [0.68, 6.64, 8.71], [7.41, 2.6, 9.05], [10.51, 10.88, 11.2], [2.69, 6.82, 1.05], [6.64, 7.51, 4.69], [8.81, 9.68, 8.71], [5.11, 10.67, 1.29], [4.91, 8.39, 2.29], [8.2, 1.35, 4.52], [6.05, 1.79, 2.53], [8.35, 3.8, 6.25], [7.87, 4.8, 11.13], [1.32, 4.33, 1.98], [1.32, 2.43, 7.06], [6.51, 5.82, 2.49], [0.26, 8.16, 11.18]]}}, "density": {"method": "The volume that VASP's r²SCAN+rVV10 gave after the learned potential's quench.", "known_error": "It was 4% from the measured density (root mean square) in 45 oxide glasses and dense films.", "g_per_cm3": 2.38}, "thermal_conductivity": {"method": "Calculated by the harmonic theory of Allen and Feldman, in r²SCAN+rVV10 without spin, by our plane-wave PAW DFT code. That relaxed the cell's atoms again at its volume, to 0.003 eV/Å, and found its force constants by perturbation theory, at 500 eV and Γ. They were interpolated to 4×4×4 wavevectors, with the long-ranged forces of the Born charges. A mode's diffusivity sums its couplings to the others by the heat flux, and we gave that sum's delta function a Gaussian's standard deviation of 1.1 meV, which is four spacings of the lower half of the modes. The modes have Bose–Einstein statistics, and the structure is frozen at every temperature. Anharmonicity, the long free paths of sound waves, any electrons' heat and a film's interfaces are left out.", "known_error": "It usually reads low, and it failed its check on films. For about 55 bulk oxide glasses at room temperature, it gave a median 0.8 of the measured value, and 0.65 to 1.1 for eight in ten. About a quarter of those were measured as diffusivities, which we multiplied by our own heat capacities. For 19 oxide and nitride films the median was 0.8 too, but that range was 0.5 to 1.6, and it predicted the changes between one laboratory's films no better than assuming none. In–Zn and In–Ga–Zn oxides read 0.45 to 0.75, and no oxide of Hf or Zr could be checked. Other temperatures are nearly unchecked, and the cold values can be much lower still, as Si₃N₄'s was at 100 K.", "cautions": ["Some of these results are doubtful; see the notes after them."], "at_300_k_w_per_m_k": 0.676, "along_x_y_and_z_at_300_k_w_per_m_k": [0.646, 0.753, 0.629], "by_temperature_w_per_m_k": {"100 K": 0.404, "150 K": 0.519, "200 K": 0.591, "250 K": 0.64, "300 K": 0.676, "400 K": 0.724, "500 K": 0.754, "600 K": 0.773}, "notes_on_the_results": {"cautions": ["In this cell, some interpolated modes away from Γ are imaginary, and are left out."]}}, "dielectric_response": {"method": "Perturbation theory in r²SCAN+rVV10 by our DFT code, on a shifted 2×2×2 mesh, with the ions' part from the harmonic modes at Γ. One soft mode can dominate that part in a cell.", "known_error": "These weren't themselves checked against measurements. In 356 oxide cells both constants were a median 2% above those of a method in VASP, whose static constant erred by about 25% against measured oxides. That one was 1.6 to 1.8 times too high for five of nine films with much La or Zr, and only 0.4 to 0.6 of the four highest measured constants, those of Nb₂O₅, SrTa₂O₆, LaLuO₃ and a bismuth borate.", "electronic_dielectric_constant": 2.22, "static_dielectric_constant": 7.85, "mean_born_charges_e": {"Na": 1.04, "O": -1.57, "Si": 2.86}}, "run_times": ["r²SCAN+rVV10 relaxation, perturbation theory with a field and Allen–Feldman sums in our DFT code (102 atoms): 456 s on 16 vCPUs (AMD EPYC)."]}